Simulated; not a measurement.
{"material": "amorphous Sb₄₇Ge₁₈S₃₅", "family": "selector and phase-change alloys", "design": {"base": "Sb", "second": "S", "second_percent": 35, "third": "Ge", "third_percent": 18, "fourth": null, "fourth_percent": 0}, "nominal_atomic_percent": {"Ge": 18.0, "S": 35.0, "Sb": 47.0}, "method": "One cell of this glass, which learned potentials quenched from the melt and DFT then relaxed. One cell's values scatter about the glass's. The melts were cooled under a load, which was chosen to bring six trial glasses near their measured densities. So fast a quench leaves more disorder than a real glass has, and the composition may really crystallise or unmix. VASP then calculated the cells in r²SCAN+rVV10 at one k-point, without spin. A cell counts as relaxed if no force is over 0.15 eV/Å. A learned potential proposes how the ions follow a strain or a field, and directions in which it slides are pinned. That can leave one cell's modulus a fifth too high. The moduli are Voigt's averages, an upper bound. Neighbours are counted within 0.4 Å of the sum of their covalent radii but not across four-membered rings, and their means are over the atoms. The mean bond length averages each kind of bond's median. The formation energy is from the elements' crystals and molecules, whose runs had their own cutoff and k-meshes, with no correction. The electrons' responses are plain r²SCAN's. The spectrum is of independent electrons on a finer mesh, with the empty bands raised by HSE06's shift. Tauc's line is fitted where α is 100,000 to 400,000 per cm. The index is at 1550 nm, from that spectrum alone. The index leaves out the defects' absorption, below the Tauc gap or under 0.25 eV in r²SCAN. A nearly gapless cell's index can be a fifth from the others'.", "check_against_measurements": {"summary": "Against measurements on chalcogenide films and glasses, this method's mean error, and its root-mean-square error in a change, were: density 3% low and 4% (32 cases, and 1 with no value); Young's modulus 14% low and 20% (32 cases); index 7% high and 11% (18 cases); dielectric constant κ 4% high and 24% (8 cases, and 2 with no value); Tauc gap 22% low and 29% (27 cases). Over amorphous materials of all sorts, they were 1% high and 2% for 50 bond lengths, and 1% high and 13% for 53 coordination numbers. Between like materials the Tauc gap did no better than predicting no change. There were too few cases to judge dielectric constant κ. No formation energy or thermal conductivity was compared.", "properties": {"density": {"bar": "met", "least_change_taken_as_resolved": "10%"}, "Young's modulus": {"bar": "missed, with an error in a change of 20%, against a bar of 13% and 44% for predicting no change", "least_change_taken_as_resolved": "22%"}, "refractive index": {"bar": "missed, with an error in a change of 11%, against a bar of 3.5% and 22% for predicting no change", "least_change_taken_as_resolved": "13%"}, "mean bond length": {"bar": "missed, with an error in a change of 2.7% among films, against a bar of 2% and 22% for predicting no change", "least_change_taken_as_resolved": "4%"}, "mean coordination number": {"bar": "missed, with an error in a change of 13% (15% among films), against a bar of 10% and 69% for predicting no change", "least_change_taken_as_resolved": "17%"}}, "failed": {"Tauc gap, between like materials": "an error in a change of 29%, against a bar of 9% and 24% for predicting no change"}}, "atoms_in_the_cell": {"Ge": 18, "S": 36, "Sb": 48}, "density_g_per_cm3": 4.736, "youngs_modulus_gpa": 27.608, "mean_coordination": 2.902, "mean_bond_length_angstrom": 2.588, "formation_energy_ev_per_atom": -0.066, "bulk_modulus_gpa": 18.593, "shear_modulus_gpa": 11.021, "failures": [], "structure_from_the_learned_potential": {"cubic_cell_side_angstrom": 14.272, "positions_angstrom": {"Ge": [[4.846, 1.522, 7.592], [12.748, 12.56, 11.177], [3.294, 4.231, 8.597], [10.27, 2.133, 6.986], [14.118, 4.298, 1.85], [3.848, 9.412, 3.066], [4.122, 12.07, 10.511], [10.296, 12.288, 1.925], [1.301, 14.255, 2.55], [4.182, 14.2, 4.271], [7.691, 11.659, 4.437], [7.249, 3.368, 5.445], [7.242, 7.796, 4.624], [0.54, 5.155, 8.168], [11.781, 7.483, 8.551], [7.767, 8.502, 8.87], [8.541, 5.148, 8.24], [1.26, 10.353, 12.921]], "S": [[3.028, 8.375, 5.042], [8.554, 6.955, 2.972], [12.504, 5.603, 0.99], [11.843, 7.876, 3.947], [6.412, 9.762, 3.864], [1.48, 8.798, 1.923], [11.219, 12.079, 12.793], [13.148, 3.051, 3.427], [0.455, 2.492, 0.686], [0.591, 4.867, 5.919], [10.125, 6.217, 6.999], [1.702, 5.323, 2.615], [12.475, 2.572, 6.704], [1.286, 3.216, 9.057], [9.864, 10.806, 3.689], [6.415, 4.172, 3.556], [2.66, 1.75, 3.598], [12.232, 3.288, 12.218], [3.281, 14.215, 6.498], [14.047, 10.494, 4.128], [6.681, 1.334, 6.194], [2.694, 12.418, 3.549], [5.56, 8.704, 8.278], [12.79, 8.972, 11.658], [9.456, 3.223, 5.135], [4.78, 7.301, 2.191], [7.869, 11.057, 6.728], [5.702, 12.438, 8.899], [2.442, 6.327, 8.412], [6.699, 4.973, 6.916], [14.172, 14.188, 4.488], [12.955, 5.593, 9.278], [13.351, 7.942, 6.9], [3.713, 3.357, 6.482], [0.739, 5.368, 12.574], [7.694, 6.466, 9.822]], "Sb": [[5.543, 13.827, 12.002], [4.132, 13.934, 0.231], [11.232, 1.486, 0.468], [11.902, 0.506, 9.997], [9.723, 3.957, 0.926], [12.447, 10.96, 9.065], [10.203, 8.634, 2.3], [6.217, 12.773, 1.916], [3.421, 3.478, 13.087], [7.536, 0.882, 2.85], [2.918, 7.398, 0.425], [1.796, 13.024, 9.659], [12.62, 11.938, 0.562], [1.589, 1.831, 5.879], [0.962, 10.457, 8.633], [13.444, 9.18, 14.088], [12.681, 13.435, 7.559], [10.368, 0.383, 3.066], [0.996, 12.183, 5.429], [9.365, 13.466, 9.536], [8.324, 11.958, 0.183], [0.812, 12.928, 12.356], [9.936, 13.793, 6.697], [9.801, 8.0, 12.955], [6.795, 10.461, 12.106], [9.157, 0.191, 13.103], [0.927, 8.681, 10.913], [7.297, 8.62, 14.242], [3.697, 10.108, 13.918], [12.571, 5.654, 12.711], [0.972, 7.43, 3.95], [4.808, 2.351, 0.985], [9.086, 5.158, 12.552], [3.717, 1.535, 11.001], [8.028, 1.573, 10.525], [9.062, 8.527, 6.544], [0.44, 2.929, 12.517], [9.992, 3.284, 9.393], [5.533, 3.441, 9.933], [7.588, 2.1, 0.306], [9.208, 9.837, 10.682], [5.409, 10.828, 7.07], [12.468, 4.541, 5.268], [6.647, 5.776, 13.938], [4.306, 9.438, 11.13], [12.183, 9.685, 5.617], [4.783, 5.651, 11.8], [5.064, 6.102, 4.506]]}}, "structure_relaxed_by_dft": {"cubic_cell_side_angstrom": 14.28, "positions_angstrom": {"Ge": [[4.972, 1.62, 7.56], [12.867, 12.628, 11.306], [3.36, 4.282, 8.577], [10.376, 2.116, 6.829], [14.122, 4.302, 1.887], [3.776, 9.428, 3.163], [4.199, 12.106, 10.646], [10.182, 12.12, 1.776], [1.489, 14.185, 2.554], [4.283, 14.103, 4.319], [7.414, 11.68, 4.437], [7.311, 3.345, 5.36], [7.168, 7.71, 4.725], [0.61, 5.27, 8.228], [11.767, 7.595, 8.516], [7.742, 8.44, 8.91], [8.595, 5.096, 8.156], [1.322, 10.376, 13.008]], "S": [[2.898, 8.254, 5.079], [8.436, 6.904, 3.014], [12.524, 5.648, 1.143], [11.731, 8.023, 3.857], [6.178, 9.673, 4.124], [1.405, 8.817, 1.951], [11.388, 12.065, 12.968], [13.27, 3.076, 3.541], [0.446, 2.51, 0.719], [0.683, 5.011, 5.988], [10.11, 6.27, 6.946], [1.708, 5.344, 2.672], [12.582, 2.686, 6.75], [1.351, 3.323, 9.131], [9.578, 10.815, 3.662], [6.369, 4.13, 3.497], [2.818, 1.732, 3.631], [12.162, 3.518, 12.251], [3.354, 14.257, 6.64], [13.953, 10.601, 4.184], [6.776, 1.305, 6.074], [2.802, 12.457, 3.544], [5.542, 8.691, 8.29], [12.831, 9.036, 11.62], [9.524, 3.222, 4.995], [4.752, 7.302, 2.235], [7.822, 11.114, 6.737], [5.814, 12.4, 9.049], [2.549, 6.4, 8.469], [6.735, 4.921, 6.851], [0.004, 14.244, 4.493], [13.045, 5.79, 9.308], [13.295, 8.118, 6.848], [3.758, 3.406, 6.472], [0.725, 5.433, 12.65], [7.695, 6.363, 9.776]], "Sb": [[5.625, 13.934, 12.066], [4.061, 13.925, 0.206], [11.17, 1.608, 0.314], [11.679, 0.561, 10.38], [9.396, 3.81, 0.952], [12.608, 11.097, 9.117], [9.961, 8.669, 2.257], [6.183, 12.612, 1.709], [3.35, 3.349, 12.998], [7.468, 0.756, 2.591], [2.828, 7.311, 0.57], [1.863, 13.059, 9.763], [12.701, 11.725, 0.737], [1.645, 1.734, 5.839], [1.091, 10.486, 8.737], [13.452, 9.062, 14.055], [13.038, 13.505, 7.578], [10.312, 0.293, 2.775], [0.788, 12.22, 5.68], [9.521, 13.333, 9.253], [8.31, 12.06, 14.157], [0.923, 13.0, 12.476], [10.346, 13.738, 6.496], [9.694, 7.877, 13.127], [6.897, 10.412, 12.092], [9.594, 0.228, 12.464], [1.023, 8.69, 10.965], [7.172, 8.684, 0.094], [3.769, 10.006, 14.049], [12.574, 5.811, 12.874], [0.853, 7.419, 3.976], [4.709, 2.396, 1.016], [8.911, 5.051, 12.628], [3.842, 1.523, 10.88], [8.039, 1.386, 10.16], [9.007, 8.583, 6.559], [0.403, 2.985, 12.541], [10.065, 3.192, 9.26], [5.574, 3.649, 10.006], [7.397, 1.961, 0.001], [9.309, 9.608, 10.788], [5.391, 10.875, 7.178], [12.581, 4.647, 5.309], [6.508, 5.778, 13.991], [4.221, 9.418, 11.24], [12.039, 9.812, 5.545], [4.57, 5.689, 11.901], [4.976, 6.009, 4.495]]}}, "run_times": ["melt and quench on a learned NEP in LAMMPS, and an anneal on PET-MAD-S 1.6, 6 runs (98 to 102 atoms): 824 to 1,290 s each on 4 vCPUs (AMD EPYC, Intel Xeon).", "r²SCAN+rVV10 relaxation in VASP, 6 runs (98 to 102 atoms): 638 to 1,960 s each on 16 vCPUs (AMD EPYC).", "r²SCAN response to a field in VASP, with no result, 2 runs: 193 to 10,078 s each on 16 vCPUs (AMD EPYC).", "r²SCAN+rVV10 elastic constants in VASP, 6 runs (98 to 102 atoms): 623 to 1,404 s each on 16 vCPUs (AMD EPYC).", "HSE06 levels in VASP, 4 runs (98 to 102 atoms): 179 to 288 s each on 16 vCPUs (AMD EPYC).", "r²SCAN optical spectrum in VASP, 4 runs (98 to 102 atoms): 581 to 848 s each on 16 vCPUs (AMD EPYC).", "r²SCAN response to a field in VASP, 2 runs (102 atoms): 14,878 to 15,424 s each on 16 vCPUs (AMD EPYC)."]}